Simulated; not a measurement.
{"formula": "Ti3PdAl2", "space_group": "Cmmm", "property": "magnetic ground state among collinear orders", "method": {"name": "r²SCAN", "program": "dft", "known_error": "On metals with no moment on V to Ni or in an f shell in our tests, it told rightly whether a magnet has a net moment or is an antiferromagnet in 4 of 7, gave moments to 7 of 18 that have no magnetic order, and made weak magnets' moments several times too large. Its competing phases and elements may have used any of our builds. Put on one zero, their energies agreed within 0.13 meV per atom in nine of ten, but about one magnetic run in fifty ended in another state."}, "notes": ["The moments are spins alone, and a site's is that within a sphere whose radius is about 0.4 of its atom's shortest bond.", "A label such as Ti1 counts that element's sites, in the structure's order.", "r²SCAN can give a metal moments that are too large, or that the real one lacks, and can choose the wrong order."], "caution": "Some of these results are doubtful; see the notes after them.", "values": {"magnetic_order": "antiferromagnetic", "kind_of_order_is_decided_in_this_method": true, "net_moment_μB_per_formula_unit": 0.0, "site_moments_μB": {"Ti1": [0.74, -0.74], "Ti2": [0.73, -0.73]}, "list_of_orders": [{"order": "the ground state's order (spins opposed in none of the Ti2–Ti2 pairs at 2.74 Å, none of the Ti1–Ti2 pairs at 3.94 Å and all of the Ti1–Ti1 pairs at 4.18 Å)", "energy_meV_per_magnetic_atom": -9.7}, {"order": "spins opposed in all of the Ti2–Ti2 pairs at 2.74 Å, all of the Ti1–Ti2 pairs at 3.94 Å and all of the Ti1–Ti1 pairs at 4.18 Å", "energy_meV_per_magnetic_atom": -4.3}, {"order": "parallel spins", "energy_meV_per_magnetic_atom": 0}]}, "structure": {"cell": {"a": 3.843, "b": 11.884, "c": 4.189}, "sites": [["Ti", "2a", 0, 0, 0], ["Ti", "4i", 0, 0.3315, 0], ["Pd", "2c", 0.5, 0, 0.5], ["Al", "4j", 0, 0.1593, 0.5]], "relaxed_in": "r²SCAN", "starting_structure": "a calculated one from the Alexandria database"}, "ground_state": {"method": "r²SCAN", "program": "dft", "energy_above_hull_meV_per_atom": 1}, "notes_on_the_results": {"notes": ["By their coarse meshes of k-points, the list's energies can be several meV off.", "Spins are parallel out to 4.01 Å, and opposed in all of the Ti1–Ti1 pairs at 4.19 Å and in all of the Ti2–Ti2 pairs at 4.19 Å. The spins form alternating (001) layers, 4.2 Å apart.", "This is the lowest state found from 14 collinear starts. The list's distances and energies, per Ti, are from rougher runs with fewer k-points, on the structure relaxed from parallel spins. With the two compared states relaxed and with the full k-points, this state lies 11.5 meV per Ti below parallel spins. The list leaves out further states, from +1.9 up."]}}